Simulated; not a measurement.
{"formula": "LaZn3", "space_group": "Cmcm", "property": "plasma frequency and Fermi velocity", "method": {"name": "r²SCAN", "program": "The DFT code and BoltzTraP2 26.3.1", "known_error": "In our tests on 28 metals, its plasma frequencies missed the measured ones by 13% in the median and were mostly too high, most of all in the magnets Fe and FeSn, at 1.7 and 2.6 times the measured."}, "notes": ["BoltzTraP2 interpolated the bands from 548 irreducible k-points. The sums over the Fermi surface are at 300 K, without spin–orbit coupling. The plasma frequency is Drude's, unscreened. All electrons are taken to have one mean free path λ, which isn't calculated. Correlations that make electrons heavier are left out."], "caution": "The crystal's structure or ground state is in some doubt; see the notes after the results.", "values": {"plasma_frequency_eV": 3.52, "rms_fermi_velocity_1e5_m_per_s": 3.33, "resistivity_times_mean_free_path_1e-16_ohm_m2": 14.8, "lowest_plasma_frequency_eV": 3.18, "highest_plasma_frequency_eV": 3.93, "resistivity_times_mean_free_path_along_best_axis_1e-16_ohm_m2": 13.4, "resistivity_times_mean_free_path_along_worst_axis_1e-16_ohm_m2": 16.2}, "structure": {"cell": {"a": 4.643, "b": 10.471, "c": 6.609}, "sites": [["La", "4c", 0, 0.1008, 0.25], ["Zn", "4c", 0, 0.7972, 0.25], ["Zn", "8f", 0, 0.3812, 0.0614]], "relaxed_in": "r²SCAN", "starting_structure": "a calculated one from the Alexandria database"}, "ground_state": {"method": "r²SCAN", "program": "dft", "energy_above_hull_meV_per_atom": 21, "magnetic_order": "none"}, "notes_on_the_results": {"notes": ["The plasma frequency is 3.93 eV along b, 3.42 along c and 3.18 along a, with a root mean square of 3.52. On their own k-mesh, these sums have 0.86 states per eV and atom at the Fermi level.", "The resistivity times λ is 13.4 × 10⁻¹⁶ Ω m² along b, 15.1 along c and 16.2 along a, with a harmonic mean of 14.8.", "The remaining notes are on the crystal's structure and ground state.", "Learned potentials relaxed some other structures of this formula and put them higher, and DFT didn't calculate them, so one may still be lower."]}, "run_times": {"this_property": ["r²SCAN single point with band energies (8 atoms, 300 k-points, bands at 90 k-points): 17 s on 4 vCPUs (AMD EPYC).", "r²SCAN single point with band energies, 4 runs (8 atoms, 300 k-points): from 11 s (bands at 240 k-points) to 14 s (bands at 320 k-points) on 16 vCPUs (AMD EPYC), summing to 50 s.", "BoltzTraP2, band interpolation and Boltzmann transport, 3 runs (8 atoms, 5 bands): from 5 s (90 irreducible k-points) to 7 s (240 irreducible k-points) on 4 vCPUs (AMD EPYC), summing to 18 s.", "Together these used 16 vCPU-minutes."]}}